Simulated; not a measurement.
{"formula": "Na2Ta4O11", "space_group": "R-3c", "property": "point defect", "of": {"defect": "W on Ta's site", "site": ["Ta", "6b", 0, 0, 0]}, "method": {"name": "r²SCAN supercell at one k-point, searched from several starting structures in PBEsol, relaxed in VASP, given its energies by single points in our DFT code, corrected for its size, and set against HSE06's band edges", "program": "VASP 6.6.1 for the supercells' structures, with our DFT code for their energies, our DFT code for the band edges and the permittivity, our DFT code for the search for higher spins, and pydefect 0.10.1 for the correction", "known_error": "Twenty donors' levels were 0.15 eV from measured ones on average, but the seven deeper than 0.1 eV were 0.4 off and the worst 1.4; formation energies were 0.5 eV off for Schottky and Frenkel pairs, nearly all in halides, and a like calculation of neutral oxygen vacancies was 0.8 eV off. All those tests but the oxygen vacancies' had VASP's energies for the supercells, and not our DFT code's. For those energies the cells weren't relaxed again in our DFT code, which would usually change the energies only slightly. A capture's relaxation and emission peak are more sensitive to that."}, "notes": ["Where W has a partly filled d or f shell, its levels are less sure, since r²SCAN misplaces such a shell.", "Spin–orbit coupling is left out, though it is strong in the 5d shell of W, so any level or spin that involves that shell is less sure.", "The remaining notes are on the crystal's structure and ground state.", "In a wide-gap oxide of Ti, V, Nb, Ta, Mo or W, the gap in r²SCAN is typically 0 to 15% below the measured edge of absorption, by our tests.", "With spin–orbit coupling a gap in r²SCAN is usually too narrow, so it needn't be nearer the real one than the gap without."], "caution": "Some of these results are doubtful; see the notes after them.", "structure": {"cell": {"a": 6.212, "c": 36.685}, "sites": [["Na", "12c", 0, 0, 0.1655], ["Ta", "6b", 0, 0, 0], ["Ta", "18e", 0.3633, 0, 0.25], ["O", "12c", 0, 0, 0.0939], ["O", "18e", 0.752, 0, 0.25], ["O", "36f", 0.0319, 0.2775, 0.5307]], "relaxed_in": "r²SCAN", "starting_structure": "a measured one from the Crystallography Open Database"}, "values": {"host_band_gap_eV": 5.01, "stable_charges": [1, 0, -1, -2, -3], "transition_levels": [{"charges": "+1/0", "above_valence_band_eV": 4.07, "below_conduction_band_eV": 0.95}, {"charges": "0/-1", "above_valence_band_eV": 4.28, "below_conduction_band_eV": 0.73}, {"charges": "-1/-2", "above_valence_band_eV": 4.58, "below_conduction_band_eV": 0.43}, {"charges": "-2/-3", "above_valence_band_eV": 4.63, "below_conduction_band_eV": 0.38}], "formation_energy_with_fermi_level_at_valence_band_top_eV": {"+1": -3.35, "0": 0.72, "-1": 5.0, "-2": 9.58, "-3": 14.21}, "formation_energy_with_fermi_level_in_mid_gap_eV": -0.84, "growth_for_these_energies": {"favours_the_defect": "most", "chemical_potentials_from_elements_at_0_K_eV": {"W": 0.0, "Ta": -2.98}, "in_equilibrium_with": ["elemental W", "solid WO₂ from the Materials Project", "solid Na₉W₁₆O₄₈ from the Materials Project"]}, "unpaired_electrons": {"+1": 0, "0": 1, "-1": 2, "-2": 3, "-3": 2}, "capture_of_a_carrier": {"charge_before": 0, "captures": "hole", "zero_phonon_line_eV": 4.07, "relaxation_energy_eV": 0.86, "mean_phonon_energy_meV": 92, "huang_rhys_factor": 9.3, "classical_barrier_to_nonradiative_capture_eV": 3.0, "emission_peak_if_radiative_eV": 3.21, "emission_width_at_300_K_eV": 0.68}}, "ground_state": {"method": "r²SCAN", "program": "our DFT code", "energy_above_hull_meV_per_atom": 0, "magnetic_order": "none"}, "notes_on_the_results": {"notes": ["Charges from +1 to −3 were calculated, in a supercell of 102 atoms whose images lie 10.8 Å apart. There, at one mean-value k-point, away from Γ, VASP relaxed 21 defect structures with PBEsol, and then, with r²SCAN, the best at each charge that the defect held. A relaxation stops, often at its first step in the second functional, once it is predicted to gain under 4 meV more in the first or 8 meV in the second, and that gain is counted. One that runs out of steps may have up to 50 meV left. The size correction (after Kumagai and Oba) uses a static permittivity of 43 to 75 by axis. Of two sites it is on the one that is lowest at a charge of +1, by 0.30 eV in PBEsol. Its other charges were started only there, and on another site its levels may differ.", "Aligned by the mean electrostatic potential, HSE06's valence-band top lies 0.71 eV below r²SCAN's, and its conduction-band bottom 0.31 eV above r²SCAN's, whose gap is 3.99 eV with the supercell's settings. These values leave out spin–orbit coupling, which narrows the ground state's gap by 0.13 eV. Unless it is said below, a deep level stays put while those edges move, so its depth changes by that edge's shift.", "The formation energies and levels are from single points in our DFT code with r²SCAN, at the same k-point, on the structures that VASP relaxed: the perfect cell's and the defect's at charges of +1, 0, −1, −2 and −3. The elements' energies are our DFT code's too, as the chemical potentials are. The structures, the spins, the orbitals that decide which states count and the relaxation that follows a capture are VASP's. So are r²SCAN's own gap and band edges above, and the energy by which the perfect crystal traps a carrier, which therefore compares only roughly with the energies here.", "At a charge of +1, it has 6 O at 1.92 Å, where Ta had 6 O at 1.98 Å. At a charge of 0, with one unpaired electron and 74% of the atoms' spin on one W, it has 6 O at 1.91 to 2.00 Å, where Ta had 6 O at 1.98 Å. At a charge of −1, with two unpaired electrons and 70% of the atoms' spin on one W, it has 6 O at 1.99 Å, where Ta had 6 O at 1.98 Å. At a charge of −2, with three unpaired electrons and 70% of the atoms' spin on one W, it has 6 O at 2.04 Å, where Ta had 6 O at 1.98 Å. At a charge of −3, with two unpaired electrons and 76% of the atoms' spin on one W, it has 6 O at 2.05 to 2.13 Å, where Ta had 6 O at 1.98 Å, and lies 0.3 Å off the site.", "Where a closed shell's last filled and first empty orbitals lay close in energy and were at least partly localised, our DFT code relaxed it in r²SCAN both without spin and as a triplet. For the charge of −3, where they lay 0.16 eV apart, the triplet was then relaxed in VASP too, and there it lies 0.54 eV lower than the closed shell, and so takes its place. No state with opposed spins and no net moment was sought.", "At a charge of 0 the defect can capture a hole from the valence-band top, which frees 4.07 eV. The atoms then move, by 1.5 amu^½ Å in mass-weighted distance, and give 0.86 eV to phonons, so the emission peaks at 3.21 eV. Of that relaxation, 0.34 eV is the correction for the cell's size, mostly for the ions' polarisation beyond it. The motion and its forces are only those within the cell. By the forces that set off that motion, the phonons' mean energy is 92 meV, and so the Huang–Rhys factor is 9.3. That makes the band 0.66 eV wide at half its height in the cold, and 0.68 eV at 300 K. The two states' parabolas cross 3.0 eV up, which is the classical barrier to capture without light. Any error in HSE06's gap passes into these energies. Stiff modes rule the phonons' mean energy, so the Huang–Rhys factor is a lower bound. This isn't the light of a transition within W's own d or f shells, which wasn't calculated. The hole is taken from its band's edge, though by this method it first traps itself in this crystal, by 0.77 eV, which would lower the zero-phonon line by as much. In our tests in GaN, this method's emission peaks were 0.15 to 0.9 eV too low.", "O₂ is taken as no richer than at 1000 K and 1 bar, and all else is at 0 K. With the Fermi level less than 3.35 eV above the valence-band top, or less than 0.28 eV below the conduction-band bottom, its energy is below zero, so it would form until it had pushed the Fermi level back.", "The charges 0 and −2 are stable by 0.11 eV at most, which is within this method's error, so they may not all be stable. Each charge's spin was chosen at a k-point that splits degenerate levels, and in PBEsol unless another came close there or a triplet was run as above, so a higher one may be the true one. Only the nearest neighbours are listed, so longer bonds may be left out. In such a compound of Ta, HSE06's gap may be too wide as well as too narrow, and the levels' depths err with it. The edges' error also passes into the formation energies of charged states, and of those with a shallow or localised carrier.", "The remaining notes are on the crystal's structure and ground state.", "The ground state's band edges weren't searched for again with spin–orbit coupling, so its gap with that may be too wide."]}, "run_times": {"this_property": ["Our DFT code, r²SCAN single point (34 atoms, 32 k-points): 26 s on 4 vCPUs (Intel Xeon).", "Our DFT code, HSE06 single point (34 atoms, 16 k-points): 34 s on 16 vCPUs (AMD EPYC).", "Our DFT code, r²SCAN single point with band energies (34 atoms, 50 k-points, bands at 4 k-points): 13 s on 4 vCPUs (AMD EPYC).", "Our DFT code, r²SCAN DFPT Γ-point phonons, permittivity and Born charges with their ground state (34 atoms, 32 k-points, further k-points of its own for the field's response): 93 s on 16 vCPUs (AMD EPYC).", "pydefect, finite-size charge corrections, 27 runs: 2 to 3 s each on 4 vCPUs, summing to 55 s.", "Our DFT code, r²SCAN relaxation of a supercell's atoms, to compare its spins, 2 runs (102 atoms, 1 k-point): 5.5 min (3 steps) and 20 min (spin-polarised, 5 steps) on 4 vCPUs (Intel Xeon).", "Our DFT code, r²SCAN single point, 6 runs (102 atoms, 1 k-point): from 34 s (charged cell) to 3.6 min (spin-polarised, charged cell) on 4 vCPUs (Intel Xeon), summing to 12 min.", "Its runs, timed or not, include those on the perfect crystal, and any on an element, but not those behind its hull of competing phases."]}}